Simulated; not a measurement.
{"series": "Ni through sheets with two chalcogen vacancies, one in each face and as close as they can be", "what_changes": "the sheet", "about": "These values are gathered from the members' own records, and the series may have further members that aren't given here. A pair of members is compared in the methods that have both. The methods disagree on it if two put it in opposite orders, each by more than any stated margin, and it's otherwise too close to tell if one is within that margin. Signs are counted likewise. A percentage is null where the mean size is within the margin. Agreement between methods doesn't show that they're right.", "quantities": [{"quantity": "the barrier for one neutral atom to pass through, from where it lands on the upper face (0 where it falls into the opening; a low one can hide a deep trap, as it leaves out the energy to get away), in eV", "methods_and_checks": ["Plane-wave PAW DFT in our DFT code, on a neutral, free-standing sheet. r²SCAN+rVV10 (in TaS₂ and NbS₂, rev-vdW-DF2) relaxed the minima and paths, which the learned potential PET-MAD-S 1.6 proposed, and the other functionals are single points at its structures. The barriers are unchecked, as we found no measured one for a metal's passage through a known opening. Against related measurements, mostly on supported sheets or bulk crystals, r²SCAN+rVV10 missed two of our marks. Taking a top under the free atom's energy plus 0.3 eV as passable, it gave 4 of 5 reported outcomes (3 of them inferred with DFT's help), but not the only one that was blocked, Au at bilayer silica. For K on graphene it gave a binding 46% (0.46 eV) stronger, and a height just over 7% lower, than those on graphite, against marks of 25% and 7%. It met our marks on 6 bond lengths in graphene's holes (1.2% off on average; 4 are EXAFS fits of N-doped carbon powders) and on adatoms' sites and magnetism (5 of 6 right, but not Co's site). The search can miss a lower path or minimum. A second one, with other random starts and twice the effort, moved 5 of 58 random cases' barriers by over 0.1 eV: one down by 0.4 eV (53%), and four up by 8 to 14%. Another learned potential led DFT to a barrier over 0.1 eV lower in 2 of 27 (by 4 to 5%), and to such a deeper minimum in 1 of 28 (by 7% of its binding). Cells about twice as large moved 10 barriers by 0.05 eV on average (1.5% of their mean, but 45% of the smallest), and their binding energies by up to 7%, though the cases that depend most on the k-mesh weren't among them. In 4 cases VASP, on the same structures, differed by up to 0.02 eV in the barrier (at most 8%) and up to 0.13 eV in the binding energy (29% of that one)."], "members": [{"member": "monolayer 1H-MoSe₂", "note": "The top is a crossing of two electronic states, and not a smooth saddle. Other functionals would put that crossing elsewhere, so their single points there are probably too low.", "r²SCAN+rVV10": 1.36, "HSE06+rVV10": 1.57, "rev-vdW-DF2": 1.38, "RPBE": 1.63}, {"member": "monolayer 1H-MoS₂", "note": "In r²SCAN+rVV10 the cell's moment is 0 μB at the upper landing and 2 at the top, so the barrier assumes that the spin changes freely on the way. The top is a crossing of two electronic states, and not a smooth saddle. Other functionals would put that crossing elsewhere, so their single points there are probably too low.", "r²SCAN+rVV10": 2.2, "HSE06+rVV10": 2.39, "rev-vdW-DF2": 2.19, "RPBE": 2.5}, {"member": "monolayer 1H-MoTe₂", "r²SCAN+rVV10": 0.61, "HSE06+rVV10": 0.47, "rev-vdW-DF2": 0.78, "RPBE": 0.78}, {"member": "monolayer 1H-NbS₂", "rev-vdW-DF2": 0.97, "r²SCAN+rVV10": 0.98, "RPBE": 1.19}, {"member": "monolayer 1H-TaS₂", "rev-vdW-DF2": 0.85, "r²SCAN+rVV10": 0.81, "RPBE": 1.06}, {"member": "monolayer 1H-WSe₂", "r²SCAN+rVV10": 1.93, "HSE06+rVV10": 2.23, "rev-vdW-DF2": 1.93, "RPBE": 2.15}, {"member": "monolayer 1H-WS₂", "r²SCAN+rVV10": 2.7, "HSE06+rVV10": 3.06, "rev-vdW-DF2": 2.72, "RPBE": 3.04}, {"member": "monolayer 1T-HfSe₂", "r²SCAN+rVV10": 1.19, "HSE06+rVV10": 1.2, "rev-vdW-DF2": 0.94, "RPBE": 1.08}, {"member": "monolayer 1T-HfS₂", "r²SCAN+rVV10": 1.51, "HSE06+rVV10": 1.52, "rev-vdW-DF2": 1.25, "RPBE": 1.42}, {"member": "monolayer 1T-PtSe₂", "r²SCAN+rVV10": 1.12, "HSE06+rVV10": 0.96, "rev-vdW-DF2": 1.04, "RPBE": 0.98}, {"member": "monolayer 1T-PtS₂", "note": "In r²SCAN+rVV10 the cell's moment is 0 μB at the upper landing and 2 at the top, so the barrier assumes that the spin changes freely on the way. In r²SCAN+rVV10 the opening holds the atom 1.6 eV more tightly than the perfect sheet does, so getting away costs more than passing. ", "r²SCAN+rVV10": 1.04, "HSE06+rVV10": 0.67, "rev-vdW-DF2": 1.22, "RPBE": 1.08}, {"member": "monolayer 1T-SnS₂", "r²SCAN+rVV10": 1.67, "HSE06+rVV10": 1.63, "rev-vdW-DF2": 1.49, "RPBE": 1.49}, {"member": "monolayer 1T-ZrS₂", "r²SCAN+rVV10": 1.59, "HSE06+rVV10": 1.52, "rev-vdW-DF2": 1.3, "RPBE": 1.45}]}, {"quantity": "the atom's binding energy in the deepest minimum that was found at the opening with the sheet's atoms in their places, from the free atom (positive where it binds), in eV", "methods_and_checks": ["Plane-wave PAW DFT in our DFT code, on a neutral, free-standing sheet. r²SCAN+rVV10 (in TaS₂ and NbS₂, rev-vdW-DF2) relaxed the minima and paths, which the learned potential PET-MAD-S 1.6 proposed, and the other functionals are single points at its structures. The barriers are unchecked, as we found no measured one for a metal's passage through a known opening. Against related measurements, mostly on supported sheets or bulk crystals, r²SCAN+rVV10 missed two of our marks. Taking a top under the free atom's energy plus 0.3 eV as passable, it gave 4 of 5 reported outcomes (3 of them inferred with DFT's help), but not the only one that was blocked, Au at bilayer silica. For K on graphene it gave a binding 46% (0.46 eV) stronger, and a height just over 7% lower, than those on graphite, against marks of 25% and 7%. It met our marks on 6 bond lengths in graphene's holes (1.2% off on average; 4 are EXAFS fits of N-doped carbon powders) and on adatoms' sites and magnetism (5 of 6 right, but not Co's site). The search can miss a lower path or minimum. A second one, with other random starts and twice the effort, moved 5 of 58 random cases' barriers by over 0.1 eV: one down by 0.4 eV (53%), and four up by 8 to 14%. Another learned potential led DFT to a barrier over 0.1 eV lower in 2 of 27 (by 4 to 5%), and to such a deeper minimum in 1 of 28 (by 7% of its binding). Cells about twice as large moved 10 barriers by 0.05 eV on average (1.5% of their mean, but 45% of the smallest), and their binding energies by up to 7%, though the cases that depend most on the k-mesh weren't among them. In 4 cases VASP, on the same structures, differed by up to 0.02 eV in the barrier (at most 8%) and up to 0.13 eV in the binding energy (29% of that one)."], "members": [{"member": "monolayer 1H-MoSe₂", "note": "The top is a crossing of two electronic states, and not a smooth saddle. Other functionals would put that crossing elsewhere, so their single points there are probably too low.", "r²SCAN+rVV10": 3.89, "HSE06+rVV10": 3.19, "rev-vdW-DF2": 4.12, "RPBE": 3.33}, {"member": "monolayer 1H-MoS₂", "note": "The top is a crossing of two electronic states, and not a smooth saddle. Other functionals would put that crossing elsewhere, so their single points there are probably too low.", "r²SCAN+rVV10": 3.95, "HSE06+rVV10": 3.29, "rev-vdW-DF2": 4.17, "RPBE": 3.36}, {"member": "monolayer 1H-MoTe₂", "r²SCAN+rVV10": 3.82, "HSE06+rVV10": 3.08, "rev-vdW-DF2": 4.08, "RPBE": 3.32}, {"member": "monolayer 1H-NbS₂", "rev-vdW-DF2": 4.91, "r²SCAN+rVV10": 4.55, "RPBE": 4.06}, {"member": "monolayer 1H-TaS₂", "rev-vdW-DF2": 5.07, "r²SCAN+rVV10": 4.81, "RPBE": 4.19}, {"member": "monolayer 1H-WSe₂", "r²SCAN+rVV10": 3.95, "HSE06+rVV10": 3.21, "rev-vdW-DF2": 4.15, "RPBE": 3.35}, {"member": "monolayer 1H-WS₂", "r²SCAN+rVV10": 3.97, "HSE06+rVV10": 3.26, "rev-vdW-DF2": 4.17, "RPBE": 3.36}, {"member": "monolayer 1T-HfSe₂", "r²SCAN+rVV10": 5.38, "HSE06+rVV10": 4.39, "rev-vdW-DF2": 5.39, "RPBE": 4.61}, {"member": "monolayer 1T-HfS₂", "r²SCAN+rVV10": 5.32, "HSE06+rVV10": 4.37, "rev-vdW-DF2": 5.35, "RPBE": 4.54}, {"member": "monolayer 1T-PtSe₂", "r²SCAN+rVV10": 4.68, "HSE06+rVV10": 4.04, "rev-vdW-DF2": 4.66, "RPBE": 3.81}, {"member": "monolayer 1T-PtS₂", "r²SCAN+rVV10": 4.56, "HSE06+rVV10": 3.95, "rev-vdW-DF2": 4.52, "RPBE": 3.67}, {"member": "monolayer 1T-SnS₂", "r²SCAN+rVV10": 4.94, "HSE06+rVV10": 4.12, "rev-vdW-DF2": 4.91, "RPBE": 4.09}, {"member": "monolayer 1T-ZrS₂", "r²SCAN+rVV10": 5.07, "HSE06+rVV10": 4.1, "rev-vdW-DF2": 5.13, "RPBE": 4.32}]}]}